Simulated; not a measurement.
{"film": "amorphous In–Ga–Zn oxide (In:Ga:Zn = 10:1:1)", "defect": "an oxygen vacancy", "series": "Oxygen vacancies in amorphous In–Ga–Zn oxide (In:Ga:Zn = 10:1:1), from site to site", "method": "Plane-wave PAW DFT in our DFT code, at the one k-point (¼, ¼, ¼) and at the film's own fixed lattice. r²SCAN found the structures, with the middle of a smooth cutoff at 330 eV in the searches and then at 540 eV. HSE06, DD-PBE0 and HISS are single points at those structures, at 510 eV. DD-PBE0 has 1/ε∞ = 0.25 of exact exchange, by the film's calculated ε∞, and HISS is a double range-separated hybrid. An even number of electrons was relaxed without spin, and then tested for a lower magnetic state in r²SCAN, but in the hybrids only at saddles with a narrow gap. \"HSE06, relaxed\" is no single point, but has each structure converged again in HSE06. At each charge DFT relaxed starting structures about the site, and for a full shell that stayed there a learned potential proposed more. The lowest form at the site was taken, which needn't be the lowest in the cell. Where hops were searched, it then settled, step by step, into any lower minimum that it reaches with its electrons kept, either over less than 0.2 eV or, if that minimum is no hop away, by a way no higher than its lowest hop. Values are for the settled form unless they say otherwise. A vacancy lies at that O site of the perfect film which is left over when all O are matched to those by the least movement, so it can move while trapped electrons stay on some of the same metals. An ionised one often settles at another site, and its main level then includes that move. Annealing, which wasn't done, would let an ionised one find lower sites and the glass close up further about it, and so raise its levels. A formation energy has the Fermi level at the conduction edge, counts O from ½O₂ and H from ½H₂ at rest, and has Kumagai and Oba's correction for a charge's images. A level (q/q′) is the Fermi level at which those charges tie. Levels are counted from the same method's conduction edge in the perfect cell, with its atoms at rest, so a negative one is in the gap and a positive one in the band. That edge is at Γ, from a 2×2×2 mesh. Electrons that spread over more than a quarter of the atoms are the band's, and give no value. Atoms' shares and charges, lengths and harmonic wavenumbers are r²SCAN's. A free energy adds the ideal gas and three modes for each atom that comes or goes, and no other change in the film's vibrations or edges. To see whether the glass itself had relaxed, each full shell's form was undone, with any missing O put back in the best of up to 25 holes. A form one hop away wasn't, and may include such a gain. It's the end of one of the lowest few hops, and others may end lower. In, Ga and Zn count as bonded to O within 2.65, 2.35 and 2.5 Å, and to H within 2.45, 2.2 and 2.25. A bond to O is broken or made if it passes that by 0.15 Å on both sides. Coordinates are in Å from the O, the vacant site, the H or the middle of two H.", "film's_making": "The film is modelled by 7 cubic, periodic and stoichiometric cells of 177 atoms, with no surface and no hydrogen of their own. A learned potential cooled each from a melt, at 30 K/ps from 1,900 to 700 K, at no pressure. Most compositions were cooled more slowly, but those like this one then tend to crystallise. 1 more of this film's cells was dropped for beginning to crystallise. r²SCAN relaxed the cells to zero pressure, though a cube keeps a shear stress of about 1 GPa, and aged them: it put a vacancy (neutral, and +2) or a proton at each O, or a hydride beside each metal atom, relaxed, undid that and relaxed again, and kept any form that was over 0.04 eV lower with no O–O or metal–metal bond. A wider search can still find lower ones. A sputtered or ALD film isn't made so, and its structure may differ.", "known_errors": "At 34 sites r²SCAN's search was repeated with twice the effort and another seed. Of their 60 forms, 49 kept their energy within 0.05 eV. Seven came out lower, by up to 0.4 eV (about 30% of r²SCAN's gap), and four higher, by up to 0.75. Forms in five compositions were relaxed again in cells eight times as large, in r²SCAN at the lower cutoff and with no new search. Some bare vacancies then gave their electrons to the band, and fell by 0.4 to 1.5 eV (30% of r²SCAN's gap or more), so the small cell can hold forms that a film wouldn't. They were all three neutral ones whose filled level lay within 0.3 eV of the conduction edge, three of 13 from there to 0.7, and seven of nine at +1 within 0.6, but none of 13 deeper forms. With electrons kept at the defect, 39 levels moved by 0.05 eV (root mean square; 4% of that gap), and 81 formation energies by 0.06, but 20 others, in which more than five atoms move over 0.5 Å, by 0.18 (15%). At the same structures, 16 r²SCAN levels differed in VASP by 0.04 eV, and 40 formation energies by 0.07 (root mean squares; 3 and 5% of the gap). From each method's conduction edge, 29 levels lay on average 0.57 eV higher in r²SCAN than in the RPA with G₀W₀'s edge, and 0.40 higher in HSE06 (19 and 14% of G₀W₀'s gap). DD-PBE0's and HISS's differed from the RPA's by 2 and 5% of it (root mean squares), though their gaps are 17% wider. Where the ionised vacancy barely stays at its site, how far it settles depends on the search. ", "lab_check": "We found no measured thermodynamic level or formation energy of this defect in an amorphous film, so those and their trends with composition are unchecked. In crystalline ZnO, each method makes the vacancy deep, with no stable +1 charge, as is observed. Its filled level's depth there was 32% (1.0 eV) less than its absorption peak's energy in HSE06, which misses our bar of 0.8 eV, and 9 to 11% less in DD-PBE0 and HISS. With no bar set, 53 neutral vacancies' filled levels in amorphous InGaZnO₄ were compared with the mean optical depths of states in two sorts of transistor, which were put down to vacancies only by comparison with DFT. On average HSE06's were 17 and 31% too shallow, DD-PBE0's 36 and 13% too deep, and HISS's within 15%. HSE06's gap of amorphous InGaZnO₄ is 21% under measured ones, and DD-PBE0's and HISS's are 8 to 9% over.", "cell": {"atoms": "In60 Ga6 Zn6 O105", "side_Å": 13.34, "film's_density_g/cm³": 6.57}, "site": "cell 1, site 141 (In4), an O that was chosen at random, apart from its cell's others", "that_O_in_the_perfect_film": {"its_metals_(and_how_many_O_each_has)": "In at 2.15 Å (5 O), In at 2.15 Å (5 O), In at 2.21 Å (6 O), In at 2.21 Å (6 O)", "Bader_charge_e": -1.3, "electron's_potential_energy_over_the_mean_at_O_eV": -0.6, "atoms_within_3.5_Å_xyz": "O 0.00 0.00 0.00; In -0.10 -1.76 -1.23; In 1.39 1.31 -1.00; In -1.67 0.99 1.05; In 0.95 -0.94 1.76; O 1.47 -2.33 0.06; O -0.63 0.24 2.81; O -0.26 2.22 -1.93; O -2.80 0.99 -0.81; O -0.77 2.93 0.81; O -1.75 -0.92 -2.50; O 2.73 -0.10 -1.70; O -2.86 -0.88 1.26; O 2.93 -0.38 1.38; In -3.08 -1.23 -0.84; O -1.72 -2.95 -0.63; O -0.31 -2.61 2.28"}, "cell's_gap_eV": {"r²SCAN": 1.03, "HSE06": 2.08, "DD-PBE0": 2.76, "HISS": 2.98, "HSE06, relaxed": 2.15}, "calculated_static_permittivity_in_the_correction": 14.6, "charges": [{"charge": "+2", "starting_structures": "30, of which 6 went to another place or bonding", "film's_change": {"furthest_move": "O by 1.04 Å", "move_over_0.5_Å": "4 O and 1 In", "bonds_broken": "2 In–O", "bonds_made": "3 In–O"}, "atoms_within_3.5_Å_xyz": "In 0.94 -1.05 1.80; In 1.82 1.29 -0.95; In -1.87 1.07 1.13; O 2.35 0.06 0.76; O -0.05 1.95 -1.77; O 1.29 -2.31 0.06; O -0.63 0.20 2.60; In -0.15 -2.33 -1.59; O -2.75 0.94 -0.80; O -0.81 2.91 0.86; O -1.66 -1.04 -2.48; O -2.90 -0.86 1.29; In -3.03 -1.26 -0.81", "formation_energy_eV": {"r²SCAN": 3.92, "HSE06": 4.04, "DD-PBE0": 4.66, "HISS": 5.2, "HSE06, relaxed": 4.09}, "of_which_the_images'_correction_in_r²SCAN_eV": 0.31, "a_lower_form_one_hop_away": {"hop": "the vacancy moves", "barrier_in_r²SCAN_eV": 0.34, "formation_energy_eV": {"r²SCAN": 2.03, "HSE06": 2.06, "DD-PBE0": 2.68, "HISS": 3.07, "HSE06, relaxed": 2.13}}}, {"charge": "+1", "starting_structures": "5, of which 1 gave electrons to the conduction band", "trapped_electrons": {"of_the_highest_filled_level": "In with 4 O has 16% (and gains 0.32 e), In with 5 O has 8% (and gains 0.16 e), In with 5 O has 5% (and gains 0.14 e)", "closest_of_those_metals": "In–In at 3.48 Å, against 3.42 in the perfect film"}, "film's_change": {"furthest_move": "O by 0.82 Å", "move_over_0.5_Å": "1 O", "bonds_broken": "1 In–O", "bonds_made": "1 In–O"}, "trapped_electrons'_Kohn–Sham_level_eV": {"r²SCAN": -0.28, "HSE06": -0.67, "DD-PBE0": -1.29, "HISS": -1.12, "HSE06, relaxed": -0.72}, "formation_energy_eV": {"r²SCAN": 4.04, "HSE06": 4.03, "DD-PBE0": 4.36, "HISS": 4.96, "HSE06, relaxed": 4.07}, "of_which_the_images'_correction_in_r²SCAN_eV": 0.1}, {"charge": "0", "starting_structures": "35", "trapped_electrons": {"of_the_highest_filled_level": "In with 4 O has 17% (and gains 0.59 e), In with 4 O has 13% (and gains 0.44 e)", "closest_of_those_metals": "In–In at 3.01 Å, against 3.42 in the perfect film"}, "film's_change": {"furthest_move": "O by 0.37 Å"}, "atoms_within_3.5_Å_xyz": "In -0.05 -1.49 -1.21; In 1.37 1.16 -1.05; In -1.76 1.02 1.07; In 0.99 -1.00 1.81; O -0.59 0.21 2.65; O 1.48 -2.29 0.09; O -0.28 2.22 -1.91; O -2.79 0.97 -0.80; O -0.80 2.91 0.82; O -1.81 -0.91 -2.55; O -2.88 -0.88 1.26; O 2.94 -0.40 1.42; O -1.60 -2.86 -0.62; In -3.05 -1.26 -0.84; O 2.33 2.48 0.29; O 3.07 0.03 -1.60", "trapped_electrons'_Kohn–Sham_level_eV": {"r²SCAN": -0.54, "HSE06": -1.05, "DD-PBE0": -1.7, "HISS": -1.58, "HSE06, relaxed": -1.12}, "formation_energy_eV": {"r²SCAN": 4.02, "HSE06": 3.74, "DD-PBE0": 3.76, "HISS": 4.21, "HSE06, relaxed": 3.73}, "a_lower_form_one_hop_away": {"hop": "the vacancy moves", "barrier_in_r²SCAN_eV": 1.52, "formation_energy_eV": {"r²SCAN": 3.49, "HSE06": 3.29, "DD-PBE0": 3.32, "HISS": 3.78, "HSE06, relaxed": 3.27}}}], "level_(+2/0)_from_the_conduction_edge_eV": {"r²SCAN": 0.05, "HSE06": -0.15, "DD-PBE0": -0.45, "HISS": -0.5, "HSE06, relaxed": -0.18}, "that_level_with_the_lower_forms_one_hop_away_eV": {"r²SCAN": 0.73, "HSE06": 0.62, "DD-PBE0": 0.32, "HISS": 0.35, "HSE06, relaxed": 0.57}, "stable_charge_at_the_conduction_edge,_before_any_hop": {"r²SCAN": "+2", "HSE06": "0", "DD-PBE0": "0", "HISS": "0", "HSE06, relaxed": "0"}, "those_methods_agree_on_it": false, "levels_with_every_charge_at_the_chosen_site_eV": {"(+2/+1)": {"r²SCAN": 0.12, "HSE06": -0.01, "DD-PBE0": -0.3, "HISS": -0.24, "HSE06, relaxed": -0.03}, "(+1/0)": {"r²SCAN": -0.03, "HSE06": -0.29, "DD-PBE0": -0.6, "HISS": -0.75, "HSE06, relaxed": -0.34}}, "correlation_energy_U_there,_the_second_electron's_level_less_the_first's_eV": {"r²SCAN": -0.15, "HSE06": -0.29, "DD-PBE0": -0.3, "HISS": -0.51, "HSE06, relaxed": -0.31}, "notes": ["At charge +1, in r²SCAN, the highest filled level lies over the conduction edge or within 0.6 eV of it, so in a larger cell the band may take its electrons.", "In HSE06, DD-PBE0, HISS and relaxed HSE06, the other charge is the stable one after that hop."], "note_on_the_runs": "A run of rough relaxations has up to four, with the time of all and the steps of the longest.", "run_times": ["rough r²SCAN relaxations of a search, in our DFT code, 36 runs (176 to 177 atoms): 64 to 796 s each on 8 vCPUs (AMD EPYC, Intel Xeon).", "relaxations with a learned potential, and not DFT, 2 runs (176 atoms): 4 to 5 s each on one shared H100.", "r²SCAN relaxation and single point, in our DFT code, 3 runs (176 atoms): 277 to 368 s each on 8 vCPUs (AMD EPYC).", "single points in HSE06, DD-PBE0, HISS, with the search for lower states, in our DFT code, 4 runs (176 to 177 atoms): 40 to 126 s each on one H200.", "HSE06 relaxation and single point, in our DFT code, 4 runs (176 to 177 atoms): 21 to 53 s each on one H200.", "rough r²SCAN relaxations of a search, in our DFT code, 2 runs (176 atoms): 180 to 205 s each on 4 vCPUs (AMD EPYC).", "the molecule O₂ in each method, in our DFT code (2 atoms): 82 s on one H200.", "r²SCAN force constants by finite differences, in our DFT code (177 atoms): 310 s on 8 vCPUs (AMD EPYC).", "r²SCAN relaxation and single point, in our DFT code (177 atoms): 14 s on one H200.", "single points in r²SCAN, HSE06, DD-PBE0, HISS, with the search for lower states, in our DFT code (177 atoms): 138 s on one H200.", "single points in HSE06, with the search for lower states, in our DFT code (177 atoms): 45 s on one H200."]}